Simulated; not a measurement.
{"formula": "C12H19NO7", "space_group": "P2_1", "property": "spin–orbit splittings at the band edges", "method": {"name": "r²SCAN with spin–orbit coupling", "program": "dft", "known_error": "In our tests on 11 semiconductors with no atom heavier than tellurium, r²SCAN's split-off energies were typically 5% under the measured ones (in Carrier and Wei, arXiv:cond-mat/0403409), while its gaps are usually too narrow, and its spin splittings have had only one test against measurement (Sakano et al., arXiv:1205.3005)."}, "notes": ["The bands, and so the gap, were made self-consistent with spin–orbit coupling, with no atom moved.", "Coordinates of k are in the reciprocal axes of the conventional cell.", "The remaining notes are on the crystal's structure and ground state.", "In a crystal of molecules, the gap in r²SCAN+rVV10 was typically 35 to 45% narrower than by G₀W₀ in our tests."], "values": {"r²SCAN_gap_without_the_coupling_eV": 4.84, "r²SCAN_gap_with_the_coupling_eV": 4.84, "valence_top_at": "near k = (0.2, 0.02, 0.2)", "conduction_bottom_at": "near k = (0.25, 0, 0.33)", "valence_spin_splitting_meV": 2, "conduction_spin_splitting_meV": 0}, "structure": {"cell": {"a": 6.298, "b": 14.729, "c": 7.164, "beta": 107.43}, "sites": [["C", "2a", -0.0018, 0, 0.1328], ["C", "2a", 0.0463, 0.5916, 0.795], ["C", "2a", 0.0668, 0.202, 0.4743], ["C", "2a", 0.0982, 0.2681, 0.8997], ["C", "2a", 0.0605, 0.6844, 0.3766], ["C", "2a", 0.235, 0.1844, 0.8845], ["C", "2a", 0.235, 0.9201, 0.7699], ["C", "2a", 0.297, 0.2434, 0.5729], ["C", "2a", 0.4119, 0.4863, 0.6499], ["C", "2a", 0.4072, 0.2023, 0.7766], ["C", "2a", 0.4581, 0.3908, 0.5932], ["C", "2a", 0.5002, 0.3916, 0.3944], ["H", "2a", 0.0335, 0.2644, 1.0246], ["H", "2a", 0.0271, 0.7482, 0.6394], ["H", "2a", 0.0347, 0.9494, 0.2495], ["H", "2a", 0.0559, 0.9298, 0.7279], ["H", "2a", 0.1435, 0.4786, 0.9883], ["H", "2a", 0.1419, 0.0051, 0.0781], ["H", "2a", 0.1901, 0.3308, 0.9043], ["H", "2a", 0.1891, 0.0688, 0.4672], ["H", "2a", 0.2235, 0.6541, 0.4448], ["H", "2a", 0.251, 0.5083, 0.5533], ["H", "2a", 0.2822, 0.8559, 0.8472], ["H", "2a", 0.3139, 0.1514, 1.0246], ["H", "2a", 0.3215, 0.9766, 0.8588], ["H", "2a", 0.4065, 0.487, 0.8005], ["H", "2a", 0.4043, 0.2289, 0.4809], ["H", "2a", 0.363, 0.6136, 0.1289], ["H", "2a", 0.3928, 0.8625, 0.3011], ["H", "2a", 0.4686, 0.7504, 0.1377], ["H", "2a", 0.5374, 0.5344, 0.6357], ["O", "2a", 0.0663, 0.1245, 0.7678], ["O", "2a", 0.0861, 0.7645, 0.2775], ["O", "2a", 0.1949, 0.6425, 0.8921], ["O", "2a", 0.2667, 0.3389, 0.5845], ["O", "2a", 0.2922, 0.9185, 0.5893], ["O", "2a", 0.3645, 0.371, 0.2416], ["O", "2a", 0.512, 0.12, 0.7507], ["N", "2a", 0.0899, 0.1164, 0.3818]], "relaxed_in": "r²SCAN+rVV10", "starting_structure": "a measured one from the Crystallography Open Database"}, "ground_state": {"method": "r²SCAN+rVV10", "program": "dft", "energy_above_hull_meV_per_atom": 210, "magnetic_order": "none"}, "notes_on_the_results": {"notes": ["Without the coupling, neither edge is a threefold level that lies clear of the other bands, so no split-off energy is given.", "Spins at the valence edge: the band's two branches lie 2.1 meV apart. The edge is a valley away from the k-points at which time reversal makes them meet, so it has no linear coefficient.", "Spins at the conduction edge: the band's two branches lie within 1 meV of each other. The edge is a valley away from the k-points at which time reversal makes them meet, so it has no linear coefficient.", "The remaining notes are on the crystal's structure and ground state.", "Its volume ends 6% smaller than in the measured structure from which it began. The calculation leaves out thermal and zero-point expansion."]}, "run_times": {"this_property": ["r²SCAN single point, 2 runs (78 atoms): 14 s (18 k-points) and 27 s (64 k-points) on 16 vCPUs (AMD EPYC).", "r²SCAN single point with band energies, 2 runs (78 atoms, 18 k-points): 15 s (bands at 12 k-points) and 75 s (bands at 49 k-points) on 16 vCPUs.", "r²SCAN+SOC single point with band energies (78 atoms, 18 k-points, with a search for the band edges over many further k-points): 2.6 min on 16 vCPUs (AMD EPYC).", "Together these used 76 vCPU-minutes."]}}